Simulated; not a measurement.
{"formula": "CaAgSb", "space_group": "P6_3mc", "property": "band gap under pressure", "method": {"name": "r²SCAN+rVV10, from cells of slightly less and more volume with the shape and atoms relaxed, at 0 K", "program": "dft", "known_error": "In our tests of r²SCAN on nine mostly stiff crystals without moments, the gap's dE/d ln V was on average 1.0 eV from the measured one and its dE/dP 7 meV per GPa, though a soft crystal's error per GPa can be many times that."}, "notes": ["The slopes leave out spin–orbit coupling, which can change them.", "The remaining notes are on the crystal's structure and ground state.", "With spin–orbit coupling a gap in r²SCAN+rVV10 is usually too narrow, so it needn't be nearer the real one than the gap without."], "caution": "Some of these results are doubtful; see the notes after them.", "structure": {"cell": {"a": 4.718, "c": 7.642}, "sites": [["Ca", "2a", 0, 0, 0], ["Ag", "2b", "1/3", "2/3", 0.1928], ["Sb", "2b", "1/3", "2/3", 0.7847]], "relaxed_in": "r²SCAN+rVV10", "starting_structure": "a calculated one from the Open Quantum Materials Database"}, "values": {"gap_slope_with_pressure_meV_per_GPa": -28.1, "gap_slope_with_log_volume_eV": 1.58, "least_direct_gap_slope_with_log_volume_eV": 0.15, "hydrostatic_bulk_modulus_GPa": 56.2}, "ground_state": {"method": "r²SCAN+rVV10", "program": "dft", "energy_above_hull_meV_per_atom": 6, "band_gap_eV": 0.36, "band_gap_with_spin_orbit_eV": 0.18, "magnetic_order": "none"}, "notes_on_the_results": {"notes": ["With 1% less and more volume (steps of 0.01 in ln V), and the shape and atoms relaxed, the pressure changes by +0.58 and −0.55 GPa, which is a bulk modulus of 56.2 GPa. Each 1% of volume changes a by 0.23% and c by 0.54%.", "The r²SCAN+rVV10 gap changes by −17 meV when squeezed and by +15 meV when stretched, so dE/d ln V is 1.58 eV and dE/dP is −28.1 meV per GPa.", "The least direct gap changes by −3 meV when squeezed and by 0 meV when stretched, so its dE/d ln V is 0.15 eV and its dE/dP is −2.7 meV per GPa. The two sides differ, so that slope is rough.", "A slope of under 1 eV in the volume is within the method's error, so even its sign is unsure.", "The remaining notes are on the crystal's structure and ground state.", "The crystal lies 6 meV per atom above another structure of this formula, one built by analogy with a form of CaAgAs, in space group P-62m.", "In r²SCAN+rVV10, a gap as narrow as this crystal's is often half the real one, or less."]}, "run_times": {"this_property": ["r²SCAN+rVV10 relaxation in a fixed cell, 5 runs (6 atoms, 320 k-points): from 15 s (2 steps) to 25 s (4 steps) on 4 vCPUs (AMD EPYC), summing to 95 s.", "r²SCAN+rVV10 single point with band energies, 3 runs (6 atoms, 196 k-points, bands at 21 k-points): 9 to 13 s each on 4 vCPUs (AMD EPYC), summing to 32 s.", "Together these used 8.5 vCPU-minutes."]}}